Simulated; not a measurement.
{"formula": "CuRh2S4", "space_group": "Fd-3m", "property": "relaxed structure and ground state", "method": {"name": "optB88-vdW", "program": "VASP 6.6.1", "in_general": "The crystal is relaxed with density functional theory in VASP, a plane-wave PAW code, using optB88-vdW, a nonlocal van der Waals functional, with spin. DFT starts from a learned potential's guess (PET-MAD or PET-OMat) where that lies near the starting structure, and from the starting structure too where the guess goes far. A few collinear magnetic orders are tried wherever a moment survives, and the relaxation keeps the starting symmetry unless such an order lowers it. All this is at 0 K, for perfectly ordered crystals, without zero-point energy, spin–orbit coupling or a Hubbard U. VASP gives the energies, forces and stresses, and our own optimiser moves the atoms and the cell, with the stress corrected for the finite cutoff."}, "values": {"volume_Å3_per_atom": 17.23, "density_g_per_cm3": 5.47, "formation_energy_eV_per_atom": -0.516, "band_gap_eV": 0.0, "magnetic_order": "none"}, "structure": {"origin_choice": 2, "cell": {"a": 9.882}, "sites": [["Cu", "8a", 0.125, 0.125, 0.125], ["Rh", "16d", 0.5, 0.5, 0.5], ["S", "32e", 0.2591, 0.2591, 0.2591]], "relaxed_in": "optB88-vdW", "starting_structure": "a measured one from the Crystallography Open Database", "before_relaxation": {"space_group": "Fd-3m", "origin_choice": 2, "cell": {"a": 9.791}, "sites": [["Cu", "8a", 0.125, 0.125, 0.125], ["Rh", "16d", 0.5, 0.5, 0.5], ["S", "32e", 0.259, 0.259, 0.259]]}}, "measured": ["Measured at an unlisted temperature: a = 9.791 Å (Riedel et al., Journal of Solid State Chemistry, 1981; COD 9012150). The relaxed volume is 2.8% larger. In the measured cell, the relaxed fractional coordinates put every atom within 0.01 Å of its measured place."], "notes_on_the_results": {"notes": ["Relaxed CuRh₂S₄: space group Fd-3m, 14 atoms in the primitive cell, 17.23 Å³ per atom, 5.47 g/cm³", "Neighbours: Cu has 4 S at 2.30 Å [CuS₄ tetrahedron]. Rh has 6 S at 2.38 Å [RhS₆ octahedron, angles 86 to 94°]. S has 1 Cu at 2.30 Å and 3 Rh at 2.38 Å. The shortest Rh–Rh distance is 3.49 Å.", "Formation energy: −0.516 eV per atom, from fcc Cu (space group Fm-3m), fcc Rh (space group Fm-3m) and orthorhombic S₈ (space group Fddd).", "Magnetism: no moments. No lower state came from starting with parallel spins.", "Band gap (optB88-vdW): none, so it is a metal. The density of states at the Fermi level, averaged over about 0.1 eV, is 0.78 per eV per atom."]}, "run_times": {"this_calculation": ["VASP, optB88-vdW single point, 4 runs (14 atoms): from 43 s (5×5×5 k-mesh, light settings) to 2.1 min (6×6×6 k-mesh) on 16 vCPUs (Intel Xeon), summing to 5.1 min.", "The learned potential PET-OMat, finite-difference Hessian to precondition DFT's relaxation (14 atoms): 8 s on 4 vCPUs (Intel Xeon).", "VASP, optB88-vdW relaxation (14 atoms, 5×5×5 k-mesh, 3 steps): 2.9 min on 16 vCPUs (Intel Xeon).", "VASP, optB88-vdW single point with band energies (14 atoms, 6×6×6 k-mesh, bands at 32 k-points): 2.0 min on 16 vCPUs (Intel Xeon).", "Together these used 2.7 vCPU-hours."]}}